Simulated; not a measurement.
{"formula": "TiCrAl", "space_group": "Amm2", "property": "Bader charges", "method": {"name": "r²SCAN, with Bader's analysis of the density", "program": "our DFT code", "known_error": "In our tests on over 100 crystals, our DFT code's and VASP's mean charges of an element differed by 0.01 e in the median, and by about 0.3 e at most, in perchlorates, where our DFT code's match a calculation with all the electrons."}, "notes": ["Sites are numbered by element in the order of the structure's list, and are given only where an element's atoms differ by 0.05 e or more.", "A range is over the atoms of one site, which the magnetic order or its distortion makes unlike.", "A Bader charge is not an oxidation state: in a salt it's usually smaller, and in an alloy it also counts how the atoms share the space.", "Our own script averages the atoms' charges, and gives any maximum of the density on a bond between two like atoms of a non-metal or metalloid to those atoms.", "Electrons between the atoms, as in an electride, count as an atom's unless the density has a maximum there.", "The remaining notes are on the crystal's structure and ground state.", "r²SCAN puts the magnetic metals Cr, Fe and Co too low in energy beside many of their compounds, so one that has been made can seem unstable, most of all where that element is among its competing phases.", "r²SCAN can give a metal moments that are too large, or that the real one lacks, and can choose the wrong order.", "r²SCAN's large moments on Cr made several metals' volumes over 5% too large in our tests."], "caution": "The crystal's structure or ground state is in some doubt; see the notes after the results.", "structure": {"cell": {"a": 8.331, "b": 5.126, "c": 8.763}, "sites": [["Ti", "4c", 0.1827, 0, 0], ["Ti", "4c", 0.3067, 0, 0.3417], ["Cr", "2a", 0, 0, 0.5082], ["Cr", "2b", 0.5, 0, 0.8393], ["Cr", "4d", 0, 0.2291, 0.2587], ["Al", "4c", 0.2452, 0, 0.6772], ["Al", "4e", 0.5, 0.245, 0.0835]], "relaxed_in": "r²SCAN", "starting_structure": "a calculated one from the Materials Project"}, "values": {"mean_charges_e": {"Ti": 1.08, "Cr": -0.78, "Al": -0.3}, "charges_of_unlike_sites_e": {"Cr1": -0.71, "Cr2": -1.15, "Cr3": {"from": -0.66, "to": -0.61}, "Al1": -0.23, "Al2": {"from": -0.42, "to": -0.32}}, "mean_basin_volumes_Å3": {"Ti": 12.8, "Cr": 17.6, "Al": 16.4}}, "ground_state": {"method": "r²SCAN", "program": "our DFT code", "energy_above_hull_meV_per_atom": 136, "magnetic_order": "antiferromagnetic"}, "notes_on_the_results": {"notes": ["The remaining notes are on the crystal's structure and ground state.", "In its magnetic order, a distortion strains the crystal by up to 0.9% and shifts atoms by up to 0.09 Å, which is averaged out in the structure that is given."]}, "run_times": {"this_property": ["Our DFT code, r²SCAN single point with Bader charges (24 atoms, 240 k-points, spin-polarised): 2.4 min on 16 vCPUs (AMD EPYC)."]}}